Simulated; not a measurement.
{"formula": "MgZrPt2Bi2", "space_group": "I-42d", "property": "optical response and colour of a metal", "method": {"name": "r²SCAN", "program": "dft", "known_error": "In our tests on 21 metals, its reflectance near 633 nm missed the measured one by 4 percentage points in the median, but by 19 to 28 in copper, TiN and AuAl₂, and in an earlier test by 38 in VN."}, "notes": ["The spectrum is that of independent particles, without local fields or spin–orbit coupling. The free electrons' damping isn't calculated, but taken as 0.1 eV. The transitions between bands are smeared by 0.1 eV, and their lifetimes, which would smooth peaks and dips, are left out.", "A reflectance is a flat surface's at normal incidence, and the colour is that of its mirror reflection in daylight. They and ε are means over polarisations. The film is free-standing and has that mean ε, and the sunlight is AM1.5G. The sphere is far smaller than the wavelength, and a value for a range is a mean over photon energy."], "caution": "Some of these results are doubtful; see the notes after them.", "values": {"unscreened_plasma_energy_of_free_electrons_eV": null, "polarisation_of_plasmon_and_onset": "none, as they are those of the mean ε", "lowest_plasmon_eV": null, "interband_onset_eV": null, "reflectance_percent": {"450 nm": 47, "550 nm": 48, "633 nm": 49, "650 nm": 48}, "permittivity_at_633_nm": {"ε1": 18, "ε2": 19}, "interband_ε2": {"0.5 eV": 16, "0.75 eV": 13, "1 eV": 13, "1.25 eV": 16, "1.5 eV": 16, "2 eV": 20, "3 eV": 17, "5 eV": 10}, "colour_CIELAB": {"L*": 75, "a*": -1, "b*": 1, "C*": 1}, "sunlight_absorbed_by_an_opaque_piece_percent": 53, "daylight_through_a_10_nm_film_percent": 21, "width_of_hyperbolic_range_eV": 0.0, "absorption_of_a_small_sphere_in_water_um2_per_um3": {"400 to 700 nm": 9.2, "700 to 1350 nm": 3.0}, "mean_interband_ε2_from_800_to_2500_nm": 15}, "structure": {"cell": {"a": 6.49, "c": 13.005}, "sites": [["Mg", "4a", 0, 0, 0], ["Zr", "4b", 0, 0, 0.5], ["Pt", "8d", 0.2659, 0.25, 0.125], ["Bi", "8c", 0, 0, 0.2433]], "relaxed_in": "r²SCAN", "starting_structure": "a calculated one from the Open Quantum Materials Database"}, "ground_state": {"method": "r²SCAN", "program": "dft", "energy_above_hull_meV_per_atom": 0, "magnetic_order": "none"}, "notes_on_the_results": {"notes": ["In this method it is a semimetal, whose few free carriers depend on how the Fermi level is smeared. Their plasma energy comes out about 0.3 eV (0.3 across c and 0.2 along c), which is too rough to count as a value, and the plasmon gets none either.", "Up to 8 eV, the mean ε₂ of the transitions between bands has local peaks of 18 at 1.4 eV, 20 at 2.4 eV and 12 at 5.6 eV. It is already over 1 at 0.3 eV, the lowest energy that is looked at, so no onset is given.", "The absorption of a small sphere of it in water has no strong, clear peak between 0.5 and 5 eV, but rises to 45 μm² per μm³ by 5 eV. The sphere's plasmon needs ε₁ near −3.5 and a small ε₂.", "From 3.90 eV to 4.10 eV, ε₁ is negative for one polarisation and positive for another, and that is the widest of several such stretches. But to count as hyperbolic it has to be larger in size than ε₂ in both, and no such range is 0.05 eV wide. Within that stretch it comes nearest at 3.96 eV, where ε is 0.43 + 13i across c and −0.46 + 13i along c.", "The remaining notes are on the crystal's structure and ground state.", "The ground state's bands, in r²SCAN, touch or overlap only slightly, and that functional can close a real gap."]}, "run_times": {"this_property": ["r²SCAN single point with independent-particle optics (12 atoms, 147 k-points, 107 empty bands): 46 min on 4 vCPUs (AMD EPYC)."]}}